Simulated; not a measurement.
{"formula": "EuAl2Se4", "space_group": "Cccm", "property": "Mössbauer parameters", "of": {"nucleus": "151Eu"}, "method": {"name": "r²SCAN+rVV10", "program": "dft", "known_error": "In our tests its isomer shifts missed 26 measured ones by 1.3 mm/s on average, of a range of 14."}, "notes": ["The parameters are for atoms at rest. Velocities are for the γ ray of 21.54 keV. The coupling is eQVzz, for the ground level's tabulated quadrupole moment Q of +903 mb (Stone, IAEA, INDC(NDS)-0833, 2021).", "The isomer shift is against EuF₃, from the density at the nucleus by a straight line that is fitted to the measured shifts of 26 sites. It spreads the shifts of Eu(II) about half as widely again as they are measured. For Eu(III) it has held only in oxides and a fluoride. Beside Cl and Br, r²SCAN left that ion partly divalent, and its shift 4 mm/s too low. We haven't compared this nucleus's calculated couplings with measured ones.", "Spin–orbit coupling is left out, which can move the gradients at and beside Eu. In our tests it moved some heavy elements' by next to nothing, and Bi's in Bi₂Se₃ by over half.", "The gradients are those of the magnetic state, whose order, uneven filling of the orbitals or slight distortion can give a site a gradient or an asymmetry that the structure's symmetry forbids.", "The line was fitted to shifts from −13.6 to +0.8 mm/s, so one outside that range may be further off.", "The remaining notes are on the crystal's structure and ground state.", "r²SCAN can make the volume of a compound of divalent Eu 5% too small.", "r²SCAN puts europium's filled 4f states too high, so the real gap may be much wider than r²SCAN's.", "r²SCAN+rVV10 can choose the wrong magnetic order, or give one to a crystal that really has none."], "caution": "The crystal's structure or ground state is in some doubt; see the notes after the results.", "values": {"sites": {"Eu": {"isomer_shift_mm_per_s": -14.0, "quadrupole_coupling_mm_per_s": 7.47, "Vzz_1e21_V_per_m2": 5.94, "asymmetry": 0.49, "Vzz_axis": "along a"}}}, "structure": {"cell": {"a": 6.209, "b": 10.79, "c": 10.825}, "sites": [["Eu", "4a", 0, 0, 0.25], ["Al", "8l", 0.0012, 0.2595, 0], ["Se", "8k", 0.25, 0.25, 0.1692], ["Se", "8l", 0.236, 0.9187, 0]], "relaxed_in": "r²SCAN+rVV10", "starting_structure": "a calculated one from the Materials Project"}, "ground_state": {"method": "r²SCAN+rVV10", "program": "dft", "energy_above_hull_meV_per_atom": 0, "magnetic_order": "ferromagnetic", "kind_of_order_is_decided_in_this_method": false}, "notes_on_the_results": {"notes": ["No hyperfine field is given, since in our tests at Eu and Gd its contact part was 3 to 8 times the whole measured field.", "The remaining notes are on the crystal's structure and ground state.", "The magnetic order is undecided, since the lowest states are too close to rank with confidence.", "The gap depends on the order: in r²SCAN+rVV10 and on the same k-points, another state, with opposed spins and no net moment, has a gap that is 0.14 eV wider."]}, "run_times": {"this_property": ["r²SCAN+rVV10 single point with electric field gradients (14 atoms, 120 k-points, spin-polarised): 43 s on 16 vCPUs (AMD EPYC)."]}}